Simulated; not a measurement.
{"material": "amorphous As₂₉Te₇₁", "nominal_atomic_percent": {"As": 29.0, "Te": 71.0}, "how_its_cells_were_made": "A learned potential (a NEP) cooled 6 melts of about 100 atoms (starting temperature 1200 K) at 0.7 K/ps, under 0.3 GPa, and another, PET-MAD, annealed them. VASP, in r²SCAN+rVV10 without spin, then relaxed each glass's atoms and volume at 0 K. The melts were cooled under a load, which was chosen to bring six trial glasses near their measured densities. So fast a quench leaves more disorder than a real glass has, and the composition may really crystallise or unmix.", "cell": "Number 3 of 6. One cell's values scatter about the glass's.", "atoms_in_the_cell": {"As": 28, "Te": 69}, "structure": {"method": "A learned potential's quench, last relaxed in r²SCAN+rVV10 by our DFT code.", "cubic_cell_side_angstrom": 14.911, "positions_angstrom": {"As": [[9.11, 14.8, 3.63], [1.43, 9.49, 5.42], [8.44, 10.9, 7.51], [7.74, 0.78, 0.69], [1.75, 10.51, 9.07], [13.83, 7.17, 1.98], [7.26, 0.76, 11.15], [11.1, 4.28, 12.1], [6.74, 0.05, 2.89], [0.65, 5.08, 10.89], [6.57, 2.91, 3.94], [7.95, 8.69, 4.37], [12.42, 0.64, 13.45], [13.68, 14.41, 8.32], [1.49, 14.3, 4.74], [7.14, 8.92, 6.68], [5.12, 12.76, 10.48], [6.26, 2.42, 6.39], [3.51, 6.21, 11.23], [14.68, 14.16, 2.93], [12.88, 8.33, 3.92], [0.35, 9.6, 12.52], [0.71, 1.42, 10.98], [9.09, 12.74, 12.95], [3.15, 7.01, 13.58], [13.79, 1.53, 3.38], [11.22, 6.55, 4.4], [13.24, 3.47, 8.09]], "Te": [[4.99, 11.83, 8.04], [6.46, 7.49, 13.6], [8.15, 6.87, 7.92], [4.53, 3.74, 11.35], [5.82, 14.75, 6.22], [3.24, 13.64, 1.15], [9.01, 4.37, 10.44], [6.81, 3.79, 12.98], [9.92, 6.59, 12.7], [10.26, 0.0, 12.08], [0.36, 1.6, 5.63], [0.39, 10.8, 3.41], [8.83, 14.53, 6.2], [8.66, 9.89, 0.68], [12.88, 11.23, 0.24], [12.89, 12.99, 4.53], [0.46, 5.17, 3.44], [9.33, 10.92, 4.0], [6.38, 6.31, 2.02], [9.13, 2.5, 3.37], [7.17, 5.38, 4.53], [11.69, 8.7, 12.85], [12.75, 4.44, 4.89], [5.67, 7.65, 10.96], [3.82, 9.17, 8.12], [0.16, 8.66, 10.01], [2.18, 12.79, 11.0], [1.45, 14.55, 8.72], [10.19, 6.1, 1.95], [2.82, 10.33, 12.8], [4.85, 11.62, 4.53], [14.63, 7.48, 5.85], [4.88, 0.42, 9.94], [8.56, 1.96, 9.18], [10.75, 10.49, 6.35], [11.54, 9.17, 9.6], [8.92, 9.95, 9.96], [0.74, 8.96, 1.29], [3.05, 4.7, 14.91], [1.09, 14.9, 14.71], [10.11, 3.07, 14.27], [0.41, 11.33, 6.96], [10.44, 12.54, 0.71], [14.03, 13.58, 12.51], [12.07, 4.43, 0.76], [1.68, 3.22, 9.31], [6.19, 12.47, 2.25], [3.3, 0.55, 3.19], [0.07, 3.43, 12.81], [2.06, 6.57, 7.89], [11.7, 0.27, 5.79], [3.79, 3.21, 5.95], [6.25, 10.21, 14.15], [5.49, 9.09, 3.45], [13.15, 5.55, 9.73], [0.41, 2.95, 1.71], [12.82, 1.51, 9.83], [12.95, 12.58, 10.09], [6.86, 13.7, 14.03], [11.85, 0.1, 1.01], [5.76, 2.49, 0.38], [0.47, 7.14, 13.52], [7.99, 13.24, 10.33], [3.61, 6.02, 2.33], [4.26, 5.93, 6.26], [2.89, 0.38, 12.48], [10.9, 6.79, 7.87], [10.85, 3.63, 6.96], [11.57, 8.8, 0.9]]}}, "density": {"method": "The volume that VASP's r²SCAN+rVV10 gave after the learned potential's quench.", "known_error": "It was about 4% under the measured density in 32 chalcogenide glasses and films.", "g_per_cm3": 5.46}, "thermal_conductivity": {"method": "Calculated by the harmonic theory of Allen and Feldman, in r²SCAN+rVV10 without spin, by our plane-wave PAW DFT code. That relaxed the cell's atoms again at its volume, to 0.003 eV/Å, and found its force constants by perturbation theory, at 300 eV and Γ. They were interpolated to 4×4×4 wavevectors. The long-ranged forces of the Born charges are left out in this cell, where the filled and empty levels at that k-point, which may be a defect's, lie within 0.5 eV, and the levels there are smeared by 0.05 eV. A mode's diffusivity sums its couplings to the others by the heat flux, and we gave that sum's delta function a Gaussian's standard deviation of 0.28 meV, which is four spacings of the lower half of the modes. The modes have Bose–Einstein statistics, and the structure is frozen at every temperature. Anharmonicity, the long free paths of sound waves, any electrons' heat and a film's interfaces are left out.", "known_error": "It usually reads low, and it failed its check on changes. For about 35 chalcogenide glasses and films at room temperature, it gave a median of about 0.75 of the measured value, and 0.6 to 1.15 for eight in ten. Most bulk selenides read about 0.7, as did Ge₂Sb₂Te₅, the best-measured film, while one laboratory's films and two Te-rich glasses mostly read high. It followed the changes among bulk Ge–Ga–Se glasses, but among like tellurides it did worse than assuming none. Other temperatures are unchecked, and many such glasses soften or crystallise below 600 K.", "at_300_k_w_per_m_k": 0.138, "along_x_y_and_z_at_300_k_w_per_m_k": [0.129, 0.144, 0.14], "by_temperature_w_per_m_k": {"100 K": 0.131, "150 K": 0.135, "200 K": 0.136, "250 K": 0.137, "300 K": 0.138, "400 K": 0.138, "500 K": 0.138, "600 K": 0.138}}, "run_times": ["r²SCAN+rVV10 relaxation, perturbation theory and Allen–Feldman sums in our DFT code (97 atoms): 1,266 s on 16 vCPUs (AMD EPYC)."]}